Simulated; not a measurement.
{"formula": "CsSmMnSe3", "space_group": "Cmcm", "property": "surface energy and band edges", "of": {"face": "(0 1 0)", "termination": "Cs, with 2 Se at 2.19 Å beneath it as cut"}, "method": {"name": "r²SCAN+rVV10 on a slab", "program": "our DFT code", "known_error": "Magnets with a gap are untested, and on ten faces of other crystals ionisation energies were on average 0.8 eV too low in r²SCAN and 0.4 eV off in HSE06, and up to 1.7 and 1.1 too low."}, "notes": ["The slab was started in the crystal's magnetic order, and no other was tried at the face.", "The moments are sizes, for each element's outermost atoms, however deep those lie. Each is within a sphere whose radius is about 0.4 of its atom's shortest bond, so a change in that bond at the face changes the value by that alone.", "The cut isn't flat, but goes round some atoms.", "The cut breaks 16.9 Cs–Se (3.62 to 3.93 Å) bonds per nm², for the two new faces together.", "The slab's atoms weren't shaken in DFT, so any distortion that orders the orbitals at the face may have been missed. In our tests with a U on six faces whose ions have a choice of orbitals, shaking lowered two surface energies, by 12 and 23%.", "The band edges leave out the 4f levels of Sm, which may really lie in the gap and set the ionisation energy or the affinity.", "The slab is bare and stoichiometric. A learned potential (PET-OMat) chose its cut and starting positions, from which r²SCAN+rVV10 relaxed it, with its middle held. A reconstruction may have been missed.", "The remaining notes are on the crystal's structure and ground state.", "Sm is calculated as trivalent, with its 4f electrons held in the core, so their moment and levels are left out. Its PAW file is pslibrary's, regenerated with an added f projector that was set by agreement with VASP.", "Sm's empty 4f level may really lie below the conduction band, and narrow the gap.", "Without a U, the gap in r²SCAN+rVV10 of a compound with moments on an open d shell can be several times too narrow.", "r²SCAN+rVV10 can choose the wrong magnetic order, or give one to a crystal that really has none."], "values": {"surface_energy_J_per_m2": 0.37, "ionisation_energy_eV": 3.16, "electron_affinity_eV": 1.13, "gap_at_face_eV": 2.02, "tensile_surface_stress_averaged_over_directions_N_per_m": -0.2, "outer_atoms_move_out_from_slab_middle_A": {"Cs": -0.34}, "moment_within_spheres_of_topmost_atoms_μB": {"Mn": 4.12}, "their_moment_within_spheres_in_the_crystal_μB": {"Mn": 4.14}}, "structure": {"cell": {"a": 4.231, "b": 15.733, "c": 11.189}, "sites": [["Cs", "4c", 0, 0.2606, 0.25], ["Sm", "4a", 0, 0, 0], ["Mn", "4c", 0, 0.5403, 0.25], ["Se", "4c", 0, 0.947, 0.25], ["Se", "8f", 0, 0.3786, 0.5593]], "relaxed_in": "r²SCAN+rVV10", "starting_structure": "a measured one from the Crystallography Open Database", "slab": {"atoms": 72, "thickness_A": 23.6, "surface_cell": {"a": 8.46, "b": 11.19, "gamma": 90.0}}}, "ground_state": {"method": "r²SCAN+rVV10", "program": "our DFT code", "energy_above_hull_meV_per_atom": 0, "magnetic_order_without_4f_moments": "antiferromagnetic"}, "notes_on_the_results": {"notes": ["A calculation of the band edges in HSE06 failed.", "Another cut of this face gives 0.43 J/m²."]}, "run_times": {"this_property": ["The learned potential PET-OMat, first guess at the structure, which DFT may not use (24 atoms): 12 s on 4 vCPUs (Intel Xeon).", "The learned potential PET-OMat, screening and relaxations of candidate slabs, 4 runs: from 93 s (at most 144 atoms, 1 face) to 4.8 min (at most 96 atoms, 13 faces) on 16 vCPUs, summing to 11 min.", "Our DFT code, r²SCAN+rVV10 relaxation in a fixed cell, 8 runs (spin-polarised, cell with vacuum): from 78 s (48 atoms, 4 k-points, 5 steps) to 4.2 min (120 atoms, 2 k-points, 4 steps) on 16 vCPUs, summing to 24 min.", "Our DFT code, r²SCAN+rVV10 single point (48 atoms, 6 k-points, spin-polarised, cell with vacuum): 5 s on one H100 GPU.", "Our DFT code, r²SCAN+rVV10 single point (24 atoms, 24 k-points, spin-polarised): 61 s on 4 vCPUs (Intel Xeon 6975P-C).", "Our DFT code, r²SCAN+rVV10 single point, 15 runs (spin-polarised): from 14 s (24 atoms, 24 k-points) to 11 min (72 atoms, 6 k-points, cell with vacuum) on 16 vCPUs, summing to 41 min.", "Our DFT code, r²SCAN+rVV10 single point (72 atoms, 28 k-points, spin-polarised, cell with vacuum): 21 min on 32 vCPUs (Intel Xeon).", "Our DFT code, r²SCAN+rVV10 single point with band energies, 5 runs (spin-polarised): from 13 s (24 atoms, 12 k-points, bands at 1 k-point) to 15 min (120 atoms, 6 k-points, bands at 11 k-points, cell with vacuum) on 16 vCPUs, summing to 29 min.", "Our DFT code, HSE06 single point with band energies (24 atoms, 12 k-points, bands at 3 k-points, spin-polarised): 6.6 min on 32 vCPUs (AMD EPYC).", "Our DFT code, HSE06 single point, unfinished, 2 runs (48 atoms, 4 k-points, spin-polarised, cell with vacuum): 5.0 h each on 32 vCPUs (Intel Xeon).", "Our DFT code, HSE06 single point, 2 runs (2 k-points, spin-polarised, cell with vacuum): 52 min (48 atoms) and 2.5 h (72 atoms) on 32 vCPUs (Intel Xeon).", "Together these used 471 vCPU-hours and 5 s of an H100.", "These runs were for 5 cuts of its faces together."]}}